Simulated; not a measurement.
{"formula": "Ba2LaTaO6", "space_group": "P2_1/c", "property": "point defect", "of": {"defect": "Mg on La's site"}, "method": {"name": "r²SCAN supercell at one k-point, searched from several starting structures in PBEsol, corrected for its size, and set against HSE06's band edges", "program": "VASP 6.6.1, with our DFT code for the band edges and the permittivity, and pydefect 0.10.1 for the correction", "known_error": "Twenty-four acceptors' levels were 0.26 eV from measured ones on average, and mostly too deep, and localised holes were up to 0.8 eV too deep; formation energies were 0.5 eV off for Schottky and Frenkel pairs, nearly all in halides, and a like calculation of neutral oxygen vacancies was 0.8 eV off."}, "notes": ["Charges from +3 to −1 were calculated, in a supercell of 80 atoms whose images lie 12.2 Å apart. There, at one mean-value k-point, away from Γ, VASP relaxed 14 defect structures with PBEsol, and then, with r²SCAN, the best at each charge that the defect held. A relaxation stops, often at its first step in the second functional, once it is predicted to gain under 4 meV more in the first or 8 meV in the second, and that gain is counted. One that runs out of steps may have up to 50 meV left. The size correction (after Kumagai and Oba) uses a static permittivity of 31 to 47 by axis.", "Its structure at a charge of +1 isn't described here, and may differ by bonds that are broken or made. Only the nearest neighbours are listed, so longer bonds may be left out. In such a compound of Ta, HSE06's gap may be too wide as well as too narrow, and the levels' depths err with it. The edges' error also passes into the formation energies of charged states, and of those with a shallow or localised carrier.", "The remaining notes are on the crystal's structure and ground state.", "In a wide-gap oxide of Ti, V, Nb, Ta, Mo or W, the gap in r²SCAN is typically 0 to 15% below the measured edge of absorption, by our tests."], "caution": "Some of these results are doubtful; see the notes after them.", "structure": {"cell": {"a": 6.165, "b": 6.097, "c": 10.537, "beta": 125.15}, "sites": [["Ba", "4e", 0.2585, 0.0067, 0.752], ["La", "2a", 0, 0, 0], ["Ta", "2d", 0.5, 0, 0.5], ["O", "4e", 0.2029, 0.0045, 0.2737], ["O", "4e", 0.3053, 0.7222, 0.0387], ["O", "4e", 0.3227, 0.2395, 0.5391]], "relaxed_in": "r²SCAN", "starting_structure": "a calculated one from the Materials Project"}, "values": {"host_band_gap_eV": 5.09, "stable_charges": null, "transition_levels": [{"charges": "+2/+1", "above_valence_band_eV": null, "below_conduction_band_eV": null}, {"charges": "+1/0", "above_valence_band_eV": null, "below_conduction_band_eV": null}, {"charges": "0/-1", "above_valence_band_eV": 0.98, "below_conduction_band_eV": 4.11, "kind": "hole localised at the defect"}], "formation_energy_with_fermi_level_at_valence_band_top_eV": {"+2": 0.4, "+1": null, "0": 1.81, "-1": 2.79}, "formation_energy_with_fermi_level_in_mid_gap_eV": 0.25, "growth_for_these_energies": {"favours_the_defect": "most", "chemical_potentials_from_elements_at_0_K_eV": {"Mg": -5.07, "La": -7.6}, "in_equilibrium_with": ["O₂ gas at 1000 K and 1 bar", "solid BaO from the Materials Project", "solid BaLa₂O₄ from the Materials Project", "solid Ba₃MgTa₂O₉ from the Materials Project"]}, "unpaired_electrons": {"+2": 1, "+1": 0, "0": 1, "-1": 0}, "capture_of_a_carrier": {"charge_before": 0, "captures": "electron", "zero_phonon_line_eV": 4.11, "relaxation_energy_eV": 1.26, "mean_phonon_energy_meV": 45, "huang_rhys_factor": 28.2, "classical_barrier_to_nonradiative_capture_eV": 1.61, "emission_peak_if_radiative_eV": 2.85, "emission_width_at_300_K_eV": 0.67}}, "ground_state": {"method": "r²SCAN", "program": "our DFT code", "energy_above_hull_meV_per_atom": 0, "magnetic_order": "none"}, "notes_on_the_results": {"notes": ["Aligned by the mean electrostatic potential, HSE06's valence-band top lies 0.72 eV below r²SCAN's, and its conduction-band bottom 0.23 eV above r²SCAN's, whose gap is 4.15 eV with the supercell's settings. These values leave out spin–orbit coupling, which narrows the ground state's gap by 0.02 eV. Unless it is said below, a deep level stays put while those edges move, so its depth changes by that edge's shift.", "At the level (0/−1) the hole is localised on a single O (one with 4 Ba, 1 Mg and 1 Ta neighbours). Its energy is taken from the orbital that it empties, in the distorted cell with that orbital filled, since r²SCAN would spread it out, and moves with the valence-band top from r²SCAN to HSE06.", "At a charge of −1, it has 6 O at 2.23 to 2.27 Å, where La had 6 O at 2.39 Å. At a charge of +2, with one unpaired electron and 86% of the atoms' spin on two O, it has 5 O at 2.03 to 2.28 Å, where La had 6 O at 2.39 Å (of which 1 O is now 2.82 Å away), and lies 0.3 Å off the site, and one O atom has moved 0.8 Å off its site, and two O have formed a bond of 1.52 Å. At a charge of 0 the defect has the localised hole. 75% of its orbital is on one O, with 11% on another O nearby. The first O's bond to Ta, of 2.02 Å, lengthens by 0.26 Å, its bond to Mg, of 2.23 Å, shortens by 0.03 Å, and its 4 bonds to Ba, of 2.77 to 3.13 Å, lengthen by between 0.00 and 0.08 Å. Farther out, one O at 2.82 Å moves most, by 0.34 Å.", "At a charge of 0 the defect can capture an electron from the conduction-band bottom, which frees 4.11 eV. The atoms then move, by 4.1 amu^½ Å in mass-weighted distance, and give 1.26 eV to phonons, so the emission peaks at 2.85 eV. Of that relaxation, 0.35 eV is the correction for the cell's size, mostly for the ions' polarisation beyond it. The motion and its forces are only those within the cell. By the forces that set off that motion, the phonons' mean energy is 45 meV, and so the Huang–Rhys factor is 28. That makes the band 0.56 eV wide at half its height in the cold, and 0.67 eV at 300 K. The two states' parabolas cross 1.6 eV up, which is the classical barrier to capture without light. Any error in HSE06's gap passes into these energies. Stiff modes rule the phonons' mean energy, so the Huang–Rhys factor is a lower bound. In our tests in GaN, this method's emission peaks were 0.15 to 0.9 eV too low.", "The closed shell at a charge of +1 came out unstable beside a stable open one, from whose structure it wasn't started. So a lower form or spin of it may have been missed, and its energy and levels aren't settled. By this method a hole also traps itself in the perfect crystal, by 0.67 eV, so no more than the rest of its depth binds it to the defect.", "These numbers aren't settled, and are only for information. The charges that came out stable are +2, 0 and −1. With the Fermi level at the valence-band top, the formation energy came out at 1.29 eV at a charge of +1. Counted from the valence-band top, the runs put the level (+2/0) at 0.71 eV.", "O₂ is taken as no richer than at 1000 K and 1 bar, and all else is at 0 K. With the Fermi level less than 2.30 eV below the conduction-band bottom its energy is below zero, so it would form until it had pushed the Fermi level back."]}, "run_times": {"this_property": ["Our DFT code, r²SCAN single point (20 atoms, 36 k-points): 9 s on 4 vCPUs (AMD EPYC).", "Our DFT code, r²SCAN single point (20 atoms, 108 k-points): 12 s on 16 vCPUs (AMD EPYC).", "Our DFT code, HSE06 single point with band energies (20 atoms, 18 k-points, bands at 4 k-points): 1.7 min on 16 vCPUs (AMD EPYC).", "Our DFT code, r²SCAN single point with band energies (20 atoms, 75 k-points, bands at 4 k-points): 13 s on 4 vCPUs (AMD EPYC).", "Our DFT code, r²SCAN DFPT Γ-point phonons, permittivity and Born charges with their ground state (20 atoms, 36 k-points, further k-points of its own for the field's response): 80 s on 16 vCPUs (AMD EPYC).", "pydefect, finite-size charge corrections, 18 runs: 2 to 4 s each on 4 vCPUs, summing to 40 s.", "Its runs, timed or not, include those on the perfect crystal, and any on an element, but not those behind its hull of competing phases."]}}